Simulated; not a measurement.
{"formula": "La5B2N6", "space_group": "C2/m", "property": "surface energy and work function", "of": {"face": "(0 0 1)", "terminations": ["La, with N at 0.90 Å beneath it as cut", "N, with La at 0.96 Å beneath it as cut"]}, "method": {"name": "r²SCAN on a slab", "program": "dft", "known_error": "In our r²SCAN tests, work functions were 0.2 eV too low on average and up to 0.7 (37 faces of 16 crystals), and five elements' mean surface energies within 21% of measurement; compounds' are untested."}, "notes": ["The surface stress is rough: in our test on one face of a metal, it went from 0.8 to 1.9 N/m with the mesh and the thickness.", "The slab's two sides differ, so its energy and stress are their means, and any pair of numbers is in the order of the terminations.", "The slab is bare and stoichiometric. A learned potential (PET-OMat) chose its cut and starting positions, from which r²SCAN relaxed it, with its middle held. A reconstruction may have been missed, and no other thickness was tried."], "values": {"mean_surface_energy_J_per_m2": 1.35, "work_function_eV": [2.84, 3.3], "mean_tensile_surface_stress_averaged_over_directions_N_per_m": 0.0, "outer_atoms_move_out_from_slab_middle_A": [{"La": -0.18}, {"N": -0.08}]}, "structure": {"cell": {"a": 12.561, "b": 3.699, "c": 9.051, "beta": 105.55}, "sites": [["La", "2a", 0, 0, 0], ["La", "4i", 0.3083, 0, 0.1816], ["La", "4i", 0.3751, 0, 0.6257], ["B", "4i", 0.0546, 0, 0.5888], ["N", "4i", 0.0258, 0, 0.7363], ["N", "4i", 0.1707, 0, 0.5824], ["N", "4i", 0.3438, 0, 0.922]], "relaxed_in": "r²SCAN", "starting_structure": "a measured one from the Crystallography Open Database", "slab": {"atoms": 26, "thickness_A": 17.4, "surface_cell": {"a": 3.7, "b": 6.55, "gamma": 106.4}}}, "ground_state": {"method": "r²SCAN", "program": "dft", "energy_above_hull_meV_per_atom": 0, "magnetic_order": "none"}, "notes_on_the_results": {"notes": ["The cut breaks 25.8 La–La (3.73 to 3.89 Å) and 25.8 La–N (2.49 to 2.81 Å) bonds per nm², besides 8.6 La–B (2.96 Å) contacts, for the two new faces together.", "Another cut of this face gives 1.22 J/m², as the mean of its two sides."]}, "run_times": {"this_property": ["The learned potential PET-OMat, first guess at the structure, which DFT may not use (13 atoms): 8 s on 4 vCPUs (Intel Xeon).", "The learned potential PET-OMat, screening and relaxations of candidate slabs, 3 runs (at most 112 atoms): from 52 s (1 face) to 6.0 min (17 faces) on 16 vCPUs, summing to 8.0 min.", "r²SCAN relaxation in a fixed cell, 3 runs (cell with vacuum): from 73 s (26 atoms, 60 k-points, 6 steps) to 2.8 min (78 atoms, 12 k-points, 8 steps) on 16 vCPUs (AMD EPYC), summing to 5.8 min.", "r²SCAN relaxation in a fixed cell (52 atoms, 30 k-points, cell with vacuum, 7 steps): 8 s on one H100 GPU.", "r²SCAN single point, 7 runs: from 34 s (13 atoms, 1,080 k-points) to 2.5 min (78 atoms, 30 k-points, cell with vacuum) on 16 vCPUs, summing to 10 min.", "r²SCAN single point (52 atoms, 72 k-points, cell with vacuum): 7 s on one H100 GPU.", "Together these used 6.4 vCPU-hours and 15 s of an H100.", "These runs were for 4 cuts of its faces together."]}}